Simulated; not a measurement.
{"formula": "Ba4SrZn", "space_group": "P4/mmm", "property": "magnetic moments under pressure", "method": {"name": "r²SCAN, from cells of slightly less and more volume with the shape and atoms relaxed, at 0 K", "program": "dft", "known_error": "In our tests of r²SCAN on three strongly magnetic metals, the net moment's fall with pressure was within 12% of the measured one in two of them, but three times too small in YFe₂, and in 29 crystals whose d ln m/d ln V was 1 or more, another meta-GGA found no magnetic order in half, and typically differed by a factor of two in the rest."}, "notes": ["The remaining notes are on the crystal's structure and ground state.", "r²SCAN can give a metal moments that are too large, or that the real one lacks, and can choose the wrong order."], "caution": "Some of these results are doubtful; see the notes after them.", "values": {"log_moment_slope_with_log_volume": null, "hydrostatic_bulk_modulus_GPa": null}, "structure": {"cell": {"a": 4.217, "c": 18.087}, "sites": [["Ba", "2g", 0, 0, 0.395], ["Ba", "2h", 0.5, 0.5, 0.1896], ["Sr", "1a", 0, 0, 0], ["Zn", "1d", 0.5, 0.5, 0.5]], "relaxed_in": "r²SCAN", "starting_structure": "a calculated one from the Alexandria database"}, "ground_state": {"method": "r²SCAN", "program": "dft", "energy_above_hull_meV_per_atom": 7, "magnetic_order": "antiferromagnetic"}, "notes_on_the_results": {"notes": ["Under pressure no slope is given, since this state's structure is not its own minimum.", "Its elastic constants didn't settle whether the structure is mechanically stable, and these results are for it with its symmetry kept.", "The remaining notes are on the crystal's structure and ground state.", "Relaxing the crystal in its magnetic order failed or led to another order, so its structure is not its own minimum."]}}